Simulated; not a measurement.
{"formula": "Hf(SeO3)2", "space_group": "R3", "property": "electric field gradients and quadrupole couplings", "method": {"name": "r²SCAN+rVV10", "program": "dft", "known_error": "In our tests on 74 crystals, 83 quadrupole couplings of various elements lay typically 10% from the measured ones, and within 25% four times in five, though small ones can be far off."}, "notes": ["The gradients are for atoms at rest. Vzz is the tensor's principal value of largest size. A coupling is the size of eQVzz/h, for the isotope's tabulated quadrupole moment Q (Stone, IAEA, INDC(NDS)-0833, 2021). A site's number counts its element's sites in the structure's order.", "Spin–orbit coupling is left out, which can move the gradients at and beside Hf. In our tests it moved some heavy elements' by next to nothing, and Bi's in Bi₂Se₃ by over half.", "The remaining notes are on the crystal's structure and ground state.", "The gap in r²SCAN+rVV10 is typically 20 to 30% too narrow, by our tests."], "values": {"sites": {"Hf": {"Vzz_1e21_V_per_m2": -14.5, "asymmetry": 0.0, "isotope": "177Hf", "quadrupole_coupling_size_MHz": 1178, "highest_NQR_line_MHz": 252}, "Se1": {"Vzz_1e21_V_per_m2": -37.7, "asymmetry": 0.0}, "Se2": {"Vzz_1e21_V_per_m2": -37.6, "asymmetry": 0.0}, "O1": {"Vzz_1e21_V_per_m2": 13.6, "asymmetry": 0.18, "Vzz_axis": "towards a neighbouring Se", "isotope": "17O", "quadrupole_coupling_size_MHz": 8.44, "highest_NQR_line_MHz": 2.52}, "O2": {"Vzz_1e21_V_per_m2": 13.7, "asymmetry": 0.17, "Vzz_axis": "towards a neighbouring Se", "isotope": "17O", "quadrupole_coupling_size_MHz": 8.49, "highest_NQR_line_MHz": 2.53}}}, "structure": {"cell": {"a": 5.049, "c": 18.579}, "sites": [["Hf", "3a", 0, 0, 0], ["Se", "3a", 0, 0, 0.2266], ["Se", "3a", 0, 0, 0.4408], ["O", "9b", 0.048, 0.6998, 0.9327], ["O", "9b", 0.0491, 0.3477, 0.0679]], "relaxed_in": "r²SCAN+rVV10", "starting_structure": "a calculated one from the Alexandria database"}, "ground_state": {"method": "r²SCAN+rVV10", "program": "dft", "energy_above_hull_meV_per_atom": 45, "magnetic_order": "none"}, "notes_on_the_results": {"notes": ["By Löwdin's projections, O1's p orbital along the axis of Vzz holds 1.41 electrons, and the two across it 1.78 each on average; O2's p orbital along the axis of Vzz holds 1.41 electrons, and the two across it 1.78 each on average. These counts move charge from anions to cations, so they compare only between sites with like neighbours, and to about 0.03 electron. In our tests such counts followed large changes of a gradient, but not always those of about 10%.", "The remaining notes are on the crystal's structure and ground state.", "The crystal lies 45 meV per atom above another structure of this formula, one built by analogy with a form of TiSe₂O₆, in space group P2_1/c."]}, "run_times": {"this_property": ["r²SCAN+rVV10 single point with electric field gradients (9 atoms, 320 k-points): 26 s on 4 vCPUs (AMD EPYC).", "r²SCAN+rVV10 single point (9 atoms, 320 k-points): 32 s on 4 vCPUs (AMD EPYC).", "Together these used 3.9 vCPU-minutes."]}}